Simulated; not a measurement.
{"formula": "ThNF", "space_group": "R-3m", "property": "point defect", "of": {"defect": "O on N's site"}, "method": {"name": "r²SCAN supercell at one k-point, searched from several starting structures in PBEsol, relaxed in VASP, given its energies by single points in our DFT code, corrected for its size, and set against HSE06's band edges", "program": "VASP 6.6.1 for the supercells' structures, with our DFT code for their energies, our DFT code for the band edges and the permittivity, and pydefect 0.10.1 for the correction", "known_error": "Twenty donors' levels were 0.15 eV from measured ones on average, but the seven deeper than 0.1 eV were 0.4 off and the worst 1.4; formation energies were 0.5 eV off for Schottky and Frenkel pairs, nearly all in halides, and a like calculation of neutral oxygen vacancies was 0.8 eV off. All those tests but the oxygen vacancies' had VASP's energies for the supercells, and not our DFT code's. The cells weren't relaxed again in our DFT code, which would usually change the energies only slightly."}, "notes": ["Charges from +1 to −1 were calculated, in a supercell of 66 atoms whose images lie 10.6 Å apart. There, at one mean-value k-point, away from Γ, VASP relaxed ten defect structures with PBEsol, and then, with r²SCAN, the best at each charge that the defect held. A relaxation stops, often at its first step in the second functional, once it is predicted to gain under 4 meV more in the first or 8 meV in the second, and that gain is counted. One that runs out of steps may have up to 50 meV left. The size correction (after Kumagai and Oba) uses a static permittivity of 16 to 20 by axis.", "The remaining notes are on the crystal's structure and ground state.", "The gap in r²SCAN is typically 20 to 30% too narrow, by our tests."], "caution": "Some of these results are doubtful; see the notes after them.", "structure": {"cell": {"a": 4.008, "c": 20.323}, "sites": [["Th", "6c", 0, 0, 0.2387], ["N", "6c", 0, 0, 0.1223], ["F", "6c", 0, 0, 0.3681]], "relaxed_in": "r²SCAN", "starting_structure": "a calculated one from the Materials Project"}, "values": {"host_band_gap_eV": 3.29, "stable_charges": [1, 0], "further_charges_may_be_stable": true, "transition_levels": [{"charges": "+1/0", "above_valence_band_eV": null, "below_conduction_band_eV": null}], "formation_energy_with_fermi_level_at_valence_band_top_eV": {"+1": -2.5, "0": null}, "formation_energy_with_fermi_level_in_mid_gap_eV": -0.85, "growth_for_these_energies": {"favours_the_defect": "most", "chemical_potentials_from_elements_at_0_K_eV": {"O": -6.29, "N": -3.85}, "in_equilibrium_with": ["elemental Th", "solid ThO₂ from the Materials Project", "solid ThOF₂ from our own calculations"]}}, "ground_state": {"method": "r²SCAN", "program": "our DFT code", "energy_above_hull_meV_per_atom": 0, "magnetic_order": "none"}, "notes_on_the_results": {"notes": ["Aligned by the mean electrostatic potential, HSE06's valence-band top lies 0.43 eV below r²SCAN's, and its conduction-band bottom 0.27 eV above r²SCAN's, whose gap is 2.59 eV with the supercell's settings. These values leave out spin–orbit coupling, which narrows the ground state's gap by 0.02 eV. Unless it is said below, a deep level stays put while those edges move, so its depth changes by that edge's shift.", "The formation energies and levels are from single points in our DFT code with r²SCAN, at the same k-point, on the structures that VASP relaxed: the perfect cell's and the defect's at a charge of +1. The elements' energies are our DFT code's too, as the chemical potentials are. The structures, the spins, the orbitals that decide which states count, the trapped electron's binding and the band masses are VASP's. So are r²SCAN's own gap and band edges above.", "The level (+1/0) isn't settled: at a charge of 0, the search for a trapped electron found only one that has at most a quarter of its orbital on any one atom, and whose depth this method can't give. It isn't known whether the defect can turn negative.", "At a charge of +1, it has 4 Th at 2.43 Å, 3 F at 2.84 Å and 3 N at 2.91 Å, where N had 4 Th at 2.38 Å, 3 F at 2.92 Å and 3 N at 2.93 Å.", "Much of the conduction-band bottom lies on Th, whose 5f levels r²SCAN misplaces, so the defect's levels are less sure than usual. At a charge of −1 the extra electrons spread widely from each of the search's usual starting structures that settled in PBEsol, whose conduction band lies too low. So four distorted starting structures were relaxed again at a k-point where that band lies 0.19 eV higher. The lowest structure that kept those electrons localised gave no such state back at the usual k-point, with its atoms held. A DX centre isn't ruled out.", "These further numbers aren't settled. At a charge of 0 the search for a trapped electron found one that is bound by 0.55 eV, but only 12% of it lies on its leading atom. The distortion that traps the electron costs 0.66 eV, so that its light would peak at 2.07 eV.", "These numbers aren't settled, and are only for information. With the Fermi level at the valence-band top, the formation energy came out at 0.74 eV or less at a charge of 0. A bound isn't a run's energy, but that of the next charge with a weakly bound carrier added.", "F₂, N₂ and O₂ are taken as no richer than at 1000 K and 1 bar, and all else is at 0 K. With the Fermi level less than 2.50 eV above the valence-band top its energy is below zero, so it would form until it had pushed the Fermi level back.", "Only the nearest neighbours are listed, so longer bonds may be left out. HSE06 often makes so wide a gap too narrow, by a few tenths of an eV or, in the widest, by over 2 eV, so levels may lie further from one edge or both than is given, and one just inside the true gap may be missed. The edges' error also passes into the formation energies of charged states, and of those with a shallow or localised carrier."]}, "run_times": {"this_property": ["Our DFT code, r²SCAN single point (6 atoms, 108 k-points): 3 s on 4 vCPUs (AMD EPYC).", "Our DFT code, HSE06 single point with band energies (6 atoms, 108 k-points, bands at 1 k-point): 15 s on 16 vCPUs (Intel Xeon).", "Our DFT code, r²SCAN single point with band energies (6 atoms, 196 k-points, bands at 4 k-points): 8 s on 4 vCPUs (Intel Xeon).", "Our DFT code, r²SCAN DFPT Γ-point phonons, permittivity and Born charges with their ground state (6 atoms, 196 k-points, further k-points of its own for the field's response): 20 s on 16 vCPUs (Intel Xeon).", "pydefect, finite-size charge corrections, 14 runs: 2 to 4 s each on 4 vCPUs, summing to 33 s.", "Our DFT code, r²SCAN single point, 2 runs (66 atoms, 1 k-point): 26 s and 75 s (charged cell) on 4 vCPUs (Intel Xeon).", "Its runs, timed or not, include those on the perfect crystal, and any on an element, but not those behind its hull of competing phases."]}}